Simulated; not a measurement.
{"formula": "Hf2VTe4", "space_group": "C2/m", "property": "relaxed structure and formation energy", "method": {"name": "r²SCAN+rVV10", "program": "dft"}, "notes": ["A learned potential took the relaxation's first steps, and DFT finished it. No distortion of lower symmetry was looked for, except any that an order of spins or orbitals brings, so the crystal may be unstable against one.", "The values with spin–orbit coupling rest on a further run, with no atom moved and the spins started along c. All the others leave it out.", "The hull is built from a list of measured and predicted phases of these elements, in the same method. Most of those were relaxed by a learned potential and then loosely by DFT, which in a few left the potential's cell as it was.", "In our tests the cohesive energies of 22 transition metals missed by 0.4 eV per atom on average, and a compound carries its elements' errors in proportion.", "The states at the Fermi level are averaged over about 0.1 eV.", "A label such as Te1 counts that element's sites, in the structure's order.", "The formation energy is relative to hcp Hf, bcc V and trigonal Te.", "Our list of phases has no other structure of this formula, so none was compared.", "r²SCAN+rVV10 can give a metal moments that are too large, or that the real one lacks, and can choose the wrong order."], "caution": "Some of these results are doubtful; see the notes after them.", "structure": {"cell": {"a": 14.874, "b": 3.884, "c": 6.968, "beta": 116.98}, "sites": [["Hf", "4i", 0.2516, 0, 0.2905], ["V", "2a", 0, 0, 0], ["Te", "4i", 0.1053, 0, 0.4451], ["Te", "4i", 0.3714, 0, 0.0392]], "relaxed_in": "r²SCAN+rVV10", "before_relaxation": {"source": "a calculated one from the Alexandria database", "space_group": "C2/m", "cell": {"a": 14.803, "b": 3.941, "c": 6.963, "beta": 117.33}, "sites": [["Hf", "4i", 0.2501, 0, 0.2837], ["V", "2a", 0, 0, 0], ["Te", "4i", 0.1055, 0, 0.4464], ["Te", "4i", 0.3755, 0, 0.0436]]}}, "values": {"formation_energy_eV_per_atom": -0.834, "energy_above_hull_meV_per_atom": 6, "cohesive_energy_eV_per_atom": 4.88, "band_gap_eV": 0.0, "states_at_fermi_level_per_eV_per_atom": 0.37, "unenhanced_sommerfeld_coefficient_mJ_per_K2_per_mol_of_atoms": 0.86, "density_g_per_cm3": 8.5, "volume_Å3_per_atom": 25.63, "magnetic_order": "antiferromagnetic", "kind_of_order_is_decided_in_this_method": true, "net_moment_μB_per_formula_unit": 0.0, "formation_energy_with_spin_orbit_eV_per_atom": -0.825, "band_gap_with_spin_orbit_eV": 0.0, "states_at_fermi_level_with_spin_orbit_per_eV_per_atom": 0.37, "dimensions_of_bonding": 3, "is_polar": false, "nearest_neighbours_Å": {"V–Te": 2.77, "Hf–Te": 2.83}, "neighbours": {"Hf": "6 Te at 2.83 to 3.01 Å, 1 V at 3.35 Å and 2 Hf at 3.52 Å [HfTe₆ octahedron, angles 82 to 103°]", "V": "6 Te (2 at 2.77 and 4 at 2.83 Å) and 2 Hf at 3.35 Å [VTe₆ octahedron, angles 87 to 93°]", "Te1": "1 V at 2.77 Å and 3 Hf (1 at 2.83 and 2 at 2.85 Å)", "Te2": "2 V at 2.83 Å and 3 Hf (2 at 2.93 and 1 at 3.01 Å)"}, "shortest_distances_of_other_pairs_Å": {"V–V": 3.88}, "lowest_mixture_of_other_formulas": [{"formula": "HfTe2", "space_group": "P-3m1", "share_of_atoms": 0.857, "formation_energy_eV_per_atom": -0.981, "structure_is_from": "the Materials Project"}, {"formula": "V", "share_of_atoms": 0.143}], "energy_above_that_mixture_meV_per_atom": 6}, "notes_on_the_results": {"notes": ["Through its 6 Te, Hf shares a face with 1 V, edges with 6 Hf, and corners with 6 V. Through its 6 Te, V shares faces with 2 Hf, edges with 2 V, and corners with 12 Hf.", "The relaxed crystal is itself among the listed phases, one built by analogy with a form of Ti₂VTe₄.", "In its magnetic order, a distortion shifts atoms by up to 0.02 Å, which is averaged out in the structure that is given."], "on_the_method": {"known_error": "On compounds with a large volume per atom in our tests, it missed measured formation enthalpies by 0.06 eV per atom and volumes by 1.7% on average. Its competing phases and elements may have used any of our builds. Put on one zero, their energies agreed within 0.13 meV per atom in nine of ten, but about one magnetic run in fifty ended in another state."}}, "run_times": {"relaxation_and_ground_state": ["The learned potential PET-OMat, first guess at the structure, which DFT may not use (7 atoms): 8 s on 4 vCPUs (Intel Xeon).", "r²SCAN+rVV10 single point, 2 runs (7 atoms): 9 s (48 k-points, spin-polarised) and 11 s (240 k-points, light settings) on 4 vCPUs (AMD EPYC).", "r²SCAN+rVV10 single point, 12 runs (spin-polarised): from 8 s (14 atoms, 144 k-points, light settings) to 53 s (14 atoms, 294 k-points) on 16 vCPUs, summing to 3.8 min.", "r²SCAN+rVV10 relaxation, 2 runs (spin-polarised, 6 steps): 23 s (7 atoms, 240 k-points) and 43 s (14 atoms, 120 k-points) on 16 vCPUs (AMD EPYC).", "r²SCAN+rVV10 single point with band energies (14 atoms, 294 k-points, bands at 364 k-points, spin-polarised): 2.8 min on 16 vCPUs (Intel Xeon).", "r²SCAN+rVV10 single point with density of states (14 atoms, 60 k-points, 480-point k-mesh for the density of states, spin-polarised): 46 s on 16 vCPUs (AMD EPYC).", "r²SCAN+rVV10+SOC single point with density of states (14 atoms, 60 k-points, 480-point k-mesh for the density of states): 3.3 min on 16 vCPUs (AMD EPYC).", "Together these used 3.2 vCPU-hours."]}}